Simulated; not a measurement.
{"formula": "La10Bi3Te3", "space_group": "P-62m", "property": "optical response and colour of a metal", "method": {"name": "r²SCAN+rVV10", "program": "dft", "known_error": "In our tests on 21 metals, its reflectance near 633 nm missed the measured one by 4 percentage points in the median, but by 19 to 28 in copper, TiN and AuAl₂, and in an earlier test by 38 in VN."}, "notes": ["The spectrum is that of independent particles, without local fields or spin–orbit coupling. The free electrons' damping isn't calculated, but taken as 0.1 eV. The transitions between bands are smeared by 0.1 eV, and their lifetimes, which would smooth peaks and dips, are left out.", "A reflectance is a flat surface's at normal incidence, and the colour is that of its mirror reflection in daylight. They and ε are means over polarisations. The film is free-standing and has that mean ε, and the sunlight is AM1.5G. The sphere is far smaller than the wavelength, and a value for a range is a mean over photon energy. The dip is the lowest clear local minimum from 390 to 750 nm, and its place is only rough.", "r²SCAN+rVV10 misplaces the f levels of La, so the transitions from or to them are unreliable.", "The lowest plasmon is taken as the first energy at which ε₁ rises through zero with an ε₂ under 2, or under 5 if that zero is sharp. The strongest peak of energy loss can lie far higher. Over 8 eV ε₁ often grazes zero, so the plasmon can be many eV wide, and another zero could have counted. Its energy hasn't been tested against measurement."], "values": {"unscreened_plasma_energy_of_free_electrons_eV": 2.65, "least_unscreened_plasma_energy_over_polarisations_eV": 2.1, "polarisation_of_plasmon_and_onset": "along c", "lowest_plasmon_eV": 11.01, "interband_onset_eV": null, "reflectance_percent": {"450 nm": 35, "550 nm": 28, "633 nm": 40, "650 nm": 42}, "permittivity_at_633_nm": {"ε1": -0.43, "ε2": 8.3}, "dip_in_reflectance": {"wavelength_nm": 550, "reflectance_percent": 28}, "interband_ε2": {"0.5 eV": 39, "0.75 eV": 33, "1 eV": 29, "1.25 eV": 21, "1.5 eV": 16, "2 eV": 7.8, "3 eV": 9.8, "5 eV": 9.9}, "plasmonic_quality_−ε1/ε2_at_633_nm": 0.05, "colour_CIELAB": {"L*": 63, "a*": 10, "b*": -3, "C*": 11}, "sunlight_absorbed_by_an_opaque_piece_percent": 52, "daylight_through_a_10_nm_film_percent": 51, "width_of_hyperbolic_range_eV": 0.0, "absorption_of_a_small_sphere_in_water_um2_per_um3": {"400 to 700 nm": 19, "700 to 1350 nm": 8.6}, "mean_interband_ε2_from_800_to_2500_nm": 27}, "structure": {"cell": {"a": 9.613, "c": 6.589}, "sites": [["La", "3f", 0.257, 0, 0], ["La", "3g", 0.743, 0, 0.5], ["La", "4h", "1/3", "2/3", 0.2516], ["Bi", "3f", 0.6159, 0, 0], ["Te", "3g", 0.3815, 0, 0.5]], "relaxed_in": "r²SCAN+rVV10", "starting_structure": "a calculated one from the Alexandria database"}, "ground_state": {"method": "r²SCAN+rVV10", "program": "dft", "energy_above_hull_meV_per_atom": 35, "magnetic_order": "none"}, "notes_on_the_results": {"notes": ["The free electrons' plasma energy is 2.65 eV (2.1 across c and 3.5 along c). The plasmon is given for light polarised along c, where the crystal conducts best. That polarisation's ε₁ first rises through zero at 2.00 eV, but with an ε₂ of 6.9 that is too damped to count as a plasmon. The lowest zero that is sharp, or has little loss, is the plasmon at 11.01 eV.", "Up to 8 eV, the mean ε₂ of the transitions between bands has local peaks of 11 at 3.5 eV and 11 at 5.2 eV. For light polarised along c, the ε₂ of the transitions between bands is already over 1 at 0.3 eV, the lowest energy that is looked at, so no onset is given. A clear window, in which it stays under 1 just above the plasmon, is looked for only where the plasmon lies under 5 eV.", "At 633 nm, depending on the polarisation, it reflects 41% across c and 38% along c, a contrast of 3 points.", "Between 0.5 and 5 eV, a small sphere of it in water absorbs with its most prominent peak at 2.07 eV, where its cross-section for each volume is 24 μm² per μm³ and ε is 0.74 + 6.6i for the polarisation that absorbs most. By 5 eV that cross-section has risen further, to 43. The sphere's plasmon needs ε₁ near −3.5 and a small ε₂.", "From 0.38 eV to 0.91 eV, ε₁ is negative for one polarisation and positive for another, and that is the widest of several such stretches. But to count as hyperbolic it has to be larger in size than ε₂ in both, and no such range is 0.05 eV wide. Within that stretch it comes nearest at 0.76 eV, where ε is 7.8 + 37i across c and −15 + 29i along c."]}, "run_times": {"this_property": ["r²SCAN+rVV10 single point with independent-particle optics (16 atoms, 175 k-points, 363 bands, k·p interpolation between the k-points): 2.0 min on 16 vCPUs (AMD EPYC)."]}}